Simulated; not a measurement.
{"formula": "Ba3Cd2Sb4", "space_group": "C2/m", "property": "Bader charges", "method": {"name": "r²SCAN+rVV10, with Bader's analysis of the density", "program": "our DFT code", "known_error": "In our tests on over 100 crystals, our DFT code's and VASP's mean charges of an element differed by 0.01 e in the median, and by about 0.3 e at most, in perchlorates, where our DFT code's match a calculation with all the electrons."}, "notes": ["Sites are numbered by element in the order of the structure's list, and are given only where an element's atoms differ by 0.05 e or more.", "A Bader charge is not an oxidation state: in a salt it's usually smaller, and in an alloy it also counts how the atoms share the space.", "Our own script averages the atoms' charges, and gives any maximum of the density on a bond between two like atoms of a non-metal or metalloid to those atoms.", "Electrons between the atoms, as in an electride, count as an atom's unless the density has a maximum there.", "The values leave out spin–orbit coupling."], "caution": "The crystal's structure or ground state is in some doubt; see the notes after the results.", "values": {"mean_charges_e": {"Ba": 1.3, "Cd": 0.18, "Sb": -1.07}, "charges_of_unlike_sites_e": {"Ba1": 1.27, "Ba2": 1.32, "Sb1": -1.12, "Sb2": -1.02}, "mean_basin_volumes_Å3": {"Ba": 29.2, "Cd": 24.8, "Sb": 44.0}}, "structure": {"cell": {"a": 17.936, "b": 4.878, "c": 7.725, "beta": 112.17}, "sites": [["Ba", "2a", 0, 0, 0], ["Ba", "4i", 0.1426, 0, 0.5911], ["Cd", "4i", 0.3321, 0, 0.0293], ["Sb", "4i", 0.2074, 0, 0.1954], ["Sb", "4i", 0.4974, 0, 0.3152]], "relaxed_in": "r²SCAN+rVV10", "starting_structure": "a measured one from the Crystallography Open Database"}, "ground_state": {"method": "r²SCAN+rVV10", "program": "our DFT code", "energy_above_hull_meV_per_atom": 0, "magnetic_order": "none"}, "notes_on_the_results": {"notes": ["The remaining notes are on the crystal's structure and ground state.", "The ground state's bands, in r²SCAN+rVV10, touch or overlap only slightly, and that functional can close a real gap."]}, "run_times": {"this_property": ["Our DFT code, r²SCAN+rVV10 single point with Bader charges (9 atoms, 300 k-points): 16 s on 16 vCPUs (AMD EPYC)."]}}